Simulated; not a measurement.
{"fragment": "cyclo[CCCHCHCH]", "formula": "C5H3", "face": "Ir(100)", "about": "Part of a network of reactions for the thermal atomic layer deposition of Ir on itself. The slab was cut from the crystal at rev-vdW-DF2's lattice (a = 3.859 Å), and is 7.7 Å thick, with its lowest 60% of atoms held. In rev-vdW-DF2 its surface energy is 22% above that of the lowest face that was tried, (111). In rev-vdW-DF2's tests of this slab with Cl, CO and an adatom, a finer k-mesh than the energies' moved an energy of adsorption by up to 0.009 eV (0.5%), a wider cell (where the site was the same) by 0.02 eV (0.9%), and more held layers by 0.06 eV (3.3%), where the percentages are of those energies' mean size. This face is as it was cut. A real clean Ir(100) takes on a denser, nearly hexagonal top layer, which many adsorbates undo, and which wasn't calculated.", "method": "Plane-wave PAW DFT. rev-vdW-DF2 made the structures and vibrations, from starts that learned potentials proposed, and r²SCAN+rVV10, optB88-vdW and RPBE are single points on those structures. optB88-vdW is close kin to rev-vdW-DF2, so their agreement shows little, and RPBE has no dispersion, so it binds large fragments too weakly. A star marks what is adsorbed. Each fragment is alone in its cell on a clean face, where a film that grows is crowded and rough. Energies are electronic, with no zero-point energy unless they say so. The slab is Ir80, with its lowest 48 atoms held, in a cell of 1.19 nm² by 25 Å, with a dipole correction. Its k-mesh is 2×2 shifted for structures and 3×3 shifted for energies, which are extrapolated from a Gaussian smearing of 0.2 eV. Each energy had a search for lower electronic states. rev-vdW-DF2's also tested for a magnet, and the other methods have spin only where it found one. Free molecules and solids were relaxed in rev-vdW-DF2 too, in cells and meshes of their own, and each method has one cutoff for them and the slab. Atoms count as bonded within 1.22 times the sum of their covalent radii plus 0.1 Å, and hollows of different stacking aren't told apart. Wavenumbers are with the slab held still, so by the reduced mass the stretch of a bond to one of its atoms is too low, by up to about half where that atom is much the lighter.", "search": "The learned potential PET-MAD relaxed 112 starts, which were made by docking it at random sites. It then tried 96 changes to the lowest. Another learned potential relaxed 144 more starts. DFT relaxed 5 of the proposed structures.", "known_errors": ["Against 9 binding energies of H, O and small molecules on Ru, Rh and Ir, derived from measurements, the mean absolute error was 0.33 eV (29% of the mean size) in rev-vdW-DF2, 0.49 (43%) in r²SCAN+rVV10, 0.33 (29%) in optB88-vdW and 0.29 (25%) in RPBE. In rev-vdW-DF2, all of them were too strong. RPBE's error is mostly that of NH₃ and two alkanes, which it binds too weakly or not at all. In rev-vdW-DF2, 7 differences between them of over 0.2 eV (0.61 on average) were 25% off, and 100% had the right sign. So rev-vdW-DF2 missed our pass mark (0.2 eV and 25%, with differences under 50% off and 85% right in sign). Trends between faces are barely tested. No measured case had a halogen, a precursor or a large ligand, or was on Mo or a compound.", "A random 75 early fragments were searched again, about three times as hard and from another seed. In rev-vdW-DF2 that found a state over 0.1 eV lower (3% of a mean formation energy) in 6 of them, by at most 0.8 eV. The larger ones among them had had about 50 to 65 starts on PET-MAD, where later ones have 112."], "first_starts_that_became_something_else_on_PET-MAD": {"cyclo[CCCCHCH]* + H*": 3, "CCHCHCHC*": 2, "CHCCCHC* + H*": 1, "CHCHCHCC*": 1}, "formation_energy_eV": {"reaction": "5 CH4(g) → cyclo[CCCHCHCH]* + 8.5 H2(g)", "rev-vdW-DF2": 4.65, "r²SCAN+rVV10": 5.17, "optB88-vdW": 4.77, "RPBE": 6.35, "range": "1.70 eV, 32% of their mean size (0.52 eV without RPBE)", "signs": "agree"}, "in_rev-vdW-DF2": {"bonded": "C to 2 Ir (×2); C to 1 Ir (×2)", "bonds_to_the_slab_Å": {"C1–Ir(s)": [2.0, 2.2], "C2–Ir(s)": [2.0, 2.2], "C3–Ir(s)": [2.23], "C7–Ir(s)": [2.23]}, "own_bonds_Å": {"C1–C2": 1.47, "C2–C3": 1.46, "C3–H4": 1.09, "C3–C5": 1.44, "C5–H6": 1.09, "C1–C7": 1.46, "C5–C7": 1.44, "C7–H8": 1.09}, "bader_charge_e": -0.41, "bader_charges_e": {"C1": -0.23, "C2": -0.23, "C3": -0.09, "H4": 0.09, "C5": -0.02, "H6": 0.08, "C7": -0.09, "H8": 0.09}, "work_function_eV": {"clean": 5.81, "with_it": 5.1}, "d_band_centre_of_the_bonded_atoms_when_clean_eV": -2.02, "largest_move_of_a_slab_atom_Å": 0.16, "wavenumbers_cm-1": "143 155 258 276 354 397 525 597 755 783 792 843 861 973 1024 1062 1076 1165 1233 1314 1335 3100 3106 3119", "poses_and_their_eV_above_it_on_the_structures_mesh": [["C to 2 Ir (×2); C to 1 Ir (×2)", 0.0], ["C to 2 Ir (×2)", 0.05]], "structure_Å": "C1 0.00 0.00 1.48; C2 1.47 0.00 1.48; C3 1.92 1.13 2.30; H4 2.90 1.26 2.75; C5 0.73 1.80 2.75; H6 0.73 2.68 3.40; C7 -0.45 1.12 2.30; H8 -1.44 1.25 2.75; Ir(s) -0.67 -1.28 0.09; Ir(s) -0.66 1.60 0.12; Ir(s) 2.14 -1.27 0.09; Ir(s) 2.14 1.60 0.12"}, "run_times": ["a search for a fragment's poses with the learned potential PET-MAD (88 atoms): 610 s on 16 vCPUs (AMD EPYC).", "relaxations with a learned potential, and not DFT (88 atoms): 25 s on one shared H100.", "rev-vdW-DF2 relaxation of a slab, 6 runs (80 to 88 atoms): 58 to 240 s each on 16 vCPUs (AMD EPYC, Intel Xeon).", "rev-vdW-DF2 single point on a slab, with a search for lower electronic states, 4 runs (80 to 88 atoms): 29 to 641 s each on 16 vCPUs (AMD EPYC).", "r²SCAN+rVV10 single point on a slab, with a search for lower electronic states, 2 runs (80 to 88 atoms): 193 to 358 s each on 16 vCPUs (AMD EPYC, Intel Xeon).", "optB88-vdW single point on a slab, with a search for lower electronic states, 2 runs (80 to 88 atoms): 49 to 96 s each on 16 vCPUs (AMD EPYC).", "RPBE single point on a slab, with a search for lower electronic states, 2 runs (80 to 88 atoms): 56 to 60 s each on 16 vCPUs (AMD EPYC).", "rev-vdW-DF2 force constants of an adsorbate by finite differences in the DFT code, 2 runs (88 atoms): 665 to 2,198 s each on 16 vCPUs (AMD EPYC, Intel Xeon)."]}